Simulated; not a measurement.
{"formula": "Ni2Pt9Au", "space_group": "P4/mmm", "property": "electric field gradients and quadrupole couplings", "method": {"name": "r²SCAN", "program": "our DFT code", "known_error": "These runs use our DFT code's usual PAW data, as the ground state did."}, "notes": ["The gradients are for atoms at rest. Vzz is the tensor's principal value of largest size. A coupling is the size of eQVzz/h, for the isotope's tabulated quadrupole moment Q (Stone, IAEA, INDC(NDS)-0833, 2021). A site's number counts its element's sites in the structure's order.", "Spin–orbit coupling is left out, which can move the gradients at and beside Pt and Au. In our tests it moved some heavy elements' by next to nothing, and Bi's in Bi₂Se₃ by over half.", "At Ni, Pt1, Pt2, Pt3 and Pt4, a coarser mesh of k-points may change the gradient by up to a quarter, or by 0.04 × 10²¹ V/m² where it is small.", "The gradients are those of the magnetic state, whose order, uneven filling of the orbitals or slight distortion can give a site a gradient or an asymmetry that the structure's symmetry forbids. Where it makes a site's atoms differ, the largest is given. An NQR line leaves out the hyperfine field of that order, which would split it.", "The remaining notes are on the crystal's structure and ground state.", "r²SCAN can give a metal moments that are too large, or that the real one lacks, and can choose the wrong order."], "caution": "Some of these results are doubtful; see the notes after them.", "structure": {"cell": {"a": 3.892, "c": 11.724}, "sites": [["Ni", "2g", 0, 0, 0.3364], ["Pt", "1c", 0.5, 0.5, 0], ["Pt", "2e", 0, 0.5, 0.5], ["Pt", "2h", 0.5, 0.5, 0.3389], ["Pt", "4i", 0, 0.5, 0.1774], ["Au", "1a", 0, 0, 0]], "relaxed_in": "r²SCAN", "starting_structure": "a calculated one from the Alexandria database"}, "values": {"sites": {"Ni": {"Vzz_1e21_V_per_m2": 5.06, "asymmetry": 0.0, "isotope": "61Ni", "quadrupole_coupling_size_MHz": 19.8, "highest_NQR_line_MHz": 9.91}, "Pt1": {"Vzz_1e21_V_per_m2": 4.62, "asymmetry": 0.0}, "Pt2": {"Vzz_1e21_V_per_m2": -2.78, "asymmetry": 0.66}, "Pt3": {"Vzz_1e21_V_per_m2": -2.74, "asymmetry": 0.0}, "Pt4": {"Vzz_1e21_V_per_m2": -1.55, "asymmetry": 0.95}, "Au": {"Vzz_1e21_V_per_m2": 2.31, "asymmetry": 0.0, "Vzz_axis": "along c", "isotope": "197Au", "quadrupole_coupling_size_MHz": 30.6, "highest_NQR_line_MHz": 15.3}}}, "ground_state": {"method": "r²SCAN", "program": "our DFT code", "energy_above_hull_meV_per_atom": 34, "magnetic_order": "antiferromagnetic"}, "notes_on_the_results": {"notes": ["By Löwdin's projections in our DFT code, Au's d orbitals hold 9.66 electrons, and dxy + dx²−y² − (dxz + dyz)/2 − dz² is −0.02, with z along the axis of Vzz. These counts move charge from anions to cations, so they compare only between sites with like neighbours, and to about 0.03 electron. A positive imbalance makes Vzz more positive, but uneven p orbitals, which aren't counted, often outweigh it.", "The gradient at Pt1, Pt2, Pt3 and Pt4 is what is left of large parts that cancel.", "The gradient at Au is less sure than the known error says. Those of linear gold(I) were 11 to 38% too small, and those of square-planar gold(III) up to 1.9 mm/s off, most of all where the measured one is near zero.", "The gradient at Ni is less sure than the known error says. In our repeats of gradients over 0.3 × 10²¹ V/m² that passed our other checks, our DFT code's and VASP's sizes differed by over a quarter at 17 of 48 sites of Ni, against 4% of the sites of most other elements.", "We haven't compared a gradient at Pt1, Pt2, Pt3 and Pt4 with measurement, so the known error doesn't cover it.", "Where the asymmetry is near 1, Vzz's sign and axis say little."]}, "run_times": {"this_property": ["Our DFT code, r²SCAN single point with electric field gradients (24 atoms, 512 k-points, spin-polarised): 8.0 min on 16 vCPUs (Intel Xeon).", "Our DFT code, r²SCAN single point with electric field gradients on a coarser k-mesh as a check (24 atoms, 294 k-points, spin-polarised): 4.0 min on 16 vCPUs (Intel Xeon).", "Our DFT code, r²SCAN single point (24 atoms, 294 k-points, spin-polarised): 1.7 min on 16 vCPUs (AMD EPYC).", "Together these used 3.6 vCPU-hours."]}}